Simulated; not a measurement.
{"formula": "MnSn2NbO8", "space_group": "Cmmm", "property": "lattice thermal conductivity", "of": {"temperature_K": 300}, "method": {"name": "harmonic phonons by finite displacements in r²SCAN+U", "program": "Our DFT code for the forces and phonopy 4.13 for the interpolation, with our own scripts for the force constants and sums", "known_error": "In our tests of r²SCAN, 11 of 136 crystals with a measured structure had an imaginary mode, and in 7 crystals whose lowest mode was at 20i to 73i cm⁻¹, VASP's lay within 9 cm⁻¹ of it."}, "notes": ["Its magnetic state has less symmetry than its space group, as has any distortion that comes with it, which can split modes, and where it makes two kinds of one named point, the softer is listed.", "Wavevectors q are in the reciprocal axes of the conventional cell.", "The values leave out spin–orbit coupling.", "The remaining notes are on the crystal's structure and ground state.", "In our tests on oxides, the gap in r²SCAN with a U missed measured ones by 0.5 eV on average, and was about as often too wide as too narrow.", "r²SCAN+U can choose the wrong magnetic order, or give one to a crystal that really has none."], "values": {"conductivity_W_per_m_K": null}, "structure": {"cell": {"a": 6.693, "b": 6.574, "c": 6.323}, "sites": [["Mn", "2a", 0, 0, 0], ["Sn", "4l", 0, 0.5, 0.2469], ["Nb", "2d", 0, 0, 0.5], ["O", "4i", 0, 0.2941, 0], ["O", "4j", 0, 0.3023, 0.5], ["O", "8o", 0.1936, 0, 0.2631]], "relaxed_in": "r²SCAN+U (U = 1.7 eV on Mn)", "starting_structure": "a calculated one from the Alexandria database"}, "ground_state": {"method": "r²SCAN+U", "program": "our DFT code", "energy_above_hull_meV_per_atom": 48, "magnetic_order": "antiferromagnetic"}, "notes_on_the_results": {"notes": ["No conductivity was calculated, since the Boltzmann equation needs every phonon to be real.", "There are imaginary modes at 8 of the 8 wavevectors that were calculated. The lowest calculated mode is 347i cm⁻¹ at q = (1, 0, 1/2). It has 93% of its kinetic energy on O. O moves furthest. So the crystal, as calculated, would distort at 0 K."]}, "run_times": {"this_property": ["Our DFT code, r²SCAN+U single point, 102 runs (spin-polarised): from 38 s (24 atoms, 240 k-points) to 3.9 min (48 atoms, 120 k-points) on 16 vCPUs (AMD EPYC), summing to 4.4 h.", "Our DFT code, PBEsol+U single point, 4 runs (24 atoms, spin-polarised): from 10 s (16 k-points, light settings) to 21 s (32 k-points) on 4 vCPUs (AMD EPYC), summing to 58 s.", "Our DFT code, PBEsol+U single point (24 atoms, 128 k-points, spin-polarised): 17 s on 16 vCPUs (AMD EPYC).", "Our DFT code, PBEsol+U search for the lowest filling of the orbitals, 2 runs (24 atoms, 12 k-points, spin-polarised, light settings): 7 to 48 s each on 4 vCPUs (AMD EPYC).", "Our DFT code, PBEsol+U relaxation (24 atoms, 72 k-points, spin-polarised, 5 steps): 21 s on 16 vCPUs (AMD EPYC).", "Our DFT code, PBEsol+U single point with band energies, 2 runs (24 atoms, 128 k-points, spin-polarised): 21 s (bands at 20 k-points) and 39 s (bands at 132 k-points) on 16 vCPUs (AMD EPYC).", "Our DFT code, PBEsol+U DFPT permittivity and Born charges with their ground state (24 atoms, 128 k-points, further k-points of its own for the field's response, spin-polarised): 1.9 min on 16 vCPUs (AMD EPYC).", "phonopy, phonon spectrum and thermal properties from given force constants (12 atoms): 4 s on 4 vCPUs (AMD EPYC).", "phonopy, phonon density of states from given force constants (12 atoms): 3 s on 4 vCPUs (AMD EPYC).", "Together these used 71 vCPU-hours."]}}